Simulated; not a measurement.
{"formula": "CaMgAu2Sb2", "space_group": "Pm", "property": "Mössbauer parameters", "of": {"nucleus": "197Au"}, "method": {"name": "r²SCAN", "program": "dft", "known_error": "Those of linear gold(I) were 11 to 38% too small, and those of square-planar gold(III) up to 1.9 mm/s off, most of all where the measured one is near zero."}, "notes": ["Spin–orbit coupling is left out, which can move the gradients at and beside Au and Sb. In our tests it moved some heavy elements' by next to nothing, and Bi's in Bi₂Se₃ by over half.", "Where the asymmetry is near 1, the signs and Vzz's axis say little.", "The line was fitted to shifts from −1.47 to +2.45 mm/s, so one outside that range may be further off."], "values": {"sites": {"Au1": {"isomer_shift_mm_per_s": null, "quadrupole_splitting_mm_per_s": 0.44, "Vzz_1e21_V_per_m2": 4.12, "asymmetry": 0.19, "Vzz_axis": "along its bonds to Ca and Sb"}, "Au2": {"isomer_shift_mm_per_s": null, "quadrupole_splitting_mm_per_s": -0.61, "Vzz_1e21_V_per_m2": -5.75, "asymmetry": 0.12, "Vzz_axis": "along its bonds to Ca and Sb"}, "Au3": {"isomer_shift_mm_per_s": null, "quadrupole_splitting_mm_per_s": -1.09, "Vzz_1e21_V_per_m2": -9.2, "asymmetry": 0.85, "Vzz_axis": "at 85° to its shortest bond (to Mg)"}, "Au4": {"isomer_shift_mm_per_s": null, "quadrupole_splitting_mm_per_s": -0.57, "Vzz_1e21_V_per_m2": -5.06, "asymmetry": 0.61, "Vzz_axis": "along its bonds to Ca and Sb"}, "Au5": {"isomer_shift_mm_per_s": null, "quadrupole_splitting_mm_per_s": -1.3, "Vzz_1e21_V_per_m2": -11.2, "asymmetry": 0.76, "Vzz_axis": "along b"}, "Au6": {"isomer_shift_mm_per_s": null, "quadrupole_splitting_mm_per_s": 2.68, "Vzz_1e21_V_per_m2": 25.2, "asymmetry": 0.11, "Vzz_axis": "towards a neighbouring Mg"}, "Au7": {"isomer_shift_mm_per_s": null, "quadrupole_splitting_mm_per_s": -1.05, "Vzz_1e21_V_per_m2": -9.14, "asymmetry": 0.73, "Vzz_axis": "along b"}, "Au8": {"isomer_shift_mm_per_s": null, "quadrupole_splitting_mm_per_s": -0.78, "Vzz_1e21_V_per_m2": -6.7, "asymmetry": 0.76, "Vzz_axis": "at 16° to its shortest bond (to Sb)"}}}, "structure": {"cell": {"a": 9.394, "b": 4.68, "c": 14.032, "beta": 109.18}, "sites": [["Ca", "1a", 0, 0, 0], ["Ca", "1a", 0.2491, 0, 0.4975], ["Ca", "1a", 0.507, 0, 0.9969], ["Ca", "1b", 0.1249, 0.5, 0.7411], ["Mg", "1a", 0.7461, 0, 0.4923], ["Mg", "1b", 0.3761, 0.5, 0.2471], ["Mg", "1b", 0.6455, 0.5, 0.7481], ["Mg", "1b", 0.8765, 0.5, 0.2513], ["Au", "1a", 0.1909, 0, 0.8736], ["Au", "1a", 0.4437, 0, 0.3657], ["Au", "1a", 0.6878, 0, 0.859], ["Au", "1a", 0.9247, 0, 0.3684], ["Au", "1b", 0.0707, 0.5, 0.138], ["Au", "1b", 0.3494, 0.5, 0.6326], ["Au", "1b", 0.5714, 0.5, 0.134], ["Au", "1b", 0.7997, 0.5, 0.609], ["Sb", "1a", 0.1265, 0, 0.2518], ["Sb", "1a", 0.381, 0, 0.7471], ["Sb", "1a", 0.6263, 0, 0.2467], ["Sb", "1a", 0.8743, 0, 0.7389], ["Sb", "1b", 0.2533, 0.5, 0.0016], ["Sb", "1b", 0.4997, 0.5, 0.4898], ["Sb", "1b", 0.7538, 0.5, 0.9971], ["Sb", "1b", 0.9968, 0.5, 0.4929]], "relaxed_in": "r²SCAN", "starting_structure": "a calculated one from the Open Quantum Materials Database"}, "ground_state": {"method": "r²SCAN", "program": "dft", "energy_above_hull_meV_per_atom": 11, "magnetic_order": "none"}, "notes_on_the_results": {"notes": ["The parameters are for atoms at rest. Velocities are for the γ ray of 77.3 keV. The splitting has the sign of eQVzz, for the ground level's tabulated quadrupole moment Q of +547 mb (Stone, IAEA, INDC(NDS)-0833, 2021). A site's number counts its element's sites in the structure's order.", "At Au1 the isomer shift comes out as +3.27 mm/s.", "At Au2 the isomer shift comes out as +2.96 mm/s.", "At Au3 the isomer shift comes out as +2.91 mm/s.", "At Au4 the isomer shift comes out as +2.82 mm/s.", "At Au5 the isomer shift comes out as +2.98 mm/s.", "At Au6 the isomer shift comes out as +3.52 mm/s.", "At Au7 the isomer shift comes out as +3.10 mm/s.", "At Au8 the isomer shift comes out as +2.77 mm/s.", "By Löwdin's projections in the DFT code, Au3's d orbitals hold 9.70 electrons, and dxy + dx²−y² − (dxz + dyz)/2 − dz² is +0.02, with z along the axis of Vzz; Au5's d orbitals hold 9.70 electrons, and dxy + dx²−y² − (dxz + dyz)/2 − dz² is +0.02, with z along the axis of Vzz; Au6's d orbitals hold 9.69 electrons, and dxy + dx²−y² − (dxz + dyz)/2 − dz² is −0.02, with z along the axis of Vzz. These counts move charge from anions to cations, so they compare only between sites with like neighbours, and to about 0.03 electron. A positive imbalance makes Vzz more positive, but uneven p orbitals, which aren't counted, often outweigh it.", "The isomer shift is against a source in Pt, from the density at the nucleus by a straight line that is fitted to the measured shifts of 12 sites. It misses those by nearly a fifth of their range, so the shift isn't given as a value."]}, "run_times": {"this_property": ["r²SCAN single point with electric field gradients (24 atoms, 336 k-points): 6.2 min on 16 vCPUs (Intel Xeon).", "r²SCAN single point with electric field gradients on a coarser k-mesh as a check (24 atoms, 168 k-points): 1.9 min on 16 vCPUs (Intel Xeon).", "r²SCAN single point (24 atoms, 168 k-points): 55 s on 16 vCPUs (AMD EPYC).", "Together these used 2.4 vCPU-hours."]}}